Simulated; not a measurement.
{"formula": "Ba3Mn2O8", "space_group": "R-3m", "property": "surface energy and band edges", "of": {"face": "(1 0 -1 1)", "termination": "half a plane of Ba, with Ba at 1.00 Å and O at 1.18 Å beneath it as cut"}, "method": {"name": "r²SCAN+U (U = 1.7 eV on Mn) on a slab, with HSE06 for the band edges that are marked so", "program": "dft", "known_error": "Magnets with a gap are untested, and on ten faces of other crystals ionisation energies were on average 0.8 eV too low in r²SCAN and 0.4 eV off in HSE06, and up to 1.7 and 1.1 too low. No slab in those tests had a U."}, "notes": ["The slab was started in the crystal's magnetic order, and no other was tried at the face.", "The band edges are the crystal's own, and leave out the face's states in the gap.", "The moments are sizes, for each element's outermost atoms, however deep those lie. Each is within a sphere whose radius is about 0.4 of its atom's shortest bond, so a change in that bond at the face changes the value by that alone.", "The cut leaves half of one plane on each side, and a face that ends in a whole plane can have very different values.", "The cut breaks 28.6 Ba–O (2.76 to 3.30 Å) bonds per nm², for the two new faces together.", "In the slab's middle, the orbitals that have a U started from the crystal's own filling. Near its faces they went on from a thinner slab's, which had started from that too. The free atoms were slightly shaken. The outer ions' other fillings weren't searched, and one may lie lower.", "The slab is bare and stoichiometric. A learned potential (PET-OMat) chose its cut and starting positions, from which r²SCAN+U relaxed it, with its middle held. A reconstruction may have been missed.", "The remaining notes are on the crystal's structure and ground state.", "In our tests on oxides, the gap in r²SCAN with a U missed measured ones by 0.5 eV on average, and was about as often too wide as too narrow.", "r²SCAN+U can choose the wrong magnetic order, or give one to a crystal that really has none."], "caution": "Some of these results are doubtful; see the notes after them.", "structure": {"cell": {"a": 5.718, "c": 21.442}, "sites": [["Ba", "3a", 0, 0, 0], ["Ba", "6c", 0, 0, 0.2069], ["Mn", "6c", 0, 0, 0.4071], ["O", "6c", 0, 0, 0.329], ["O", "18h", 0.1608, 0.8392, 0.5657]], "relaxed_in": "r²SCAN+U (U = 1.7 eV on Mn)", "starting_structure": "a measured one from the Crystallography Open Database", "slab": {"atoms": 130, "thickness_A": 24.1, "surface_cell": {"a": 7.87, "b": 11.29, "gamma": 109.2}}}, "values": {"surface_energy_J_per_m2": 0.66, "ionisation_energy_eV": 3.63, "electron_affinity_eV": 1.51, "ionisation_energy_hse06_eV": 4.58, "electron_affinity_hse06_eV": 1.08, "gap_at_face_eV": 1.95, "filled_surface_states_above_valence_top_eV": 0.17, "tensile_surface_stress_averaged_over_directions_N_per_m": 0.6, "outer_atoms_move_out_from_slab_middle_A": {"Ba": -0.5}, "moment_within_spheres_of_topmost_atoms_μB": {"Mn": 1.54}, "their_moment_within_spheres_in_the_crystal_μB": {"Mn": 1.53}}, "ground_state": {"method": "r²SCAN+U", "program": "dft", "energy_above_hull_meV_per_atom": 0, "magnetic_order": "antiferromagnetic"}, "notes_on_the_results": {"notes": ["In HSE06 the crystal and the slab may have their open shells in different states, so its band edges are less sure."]}, "run_times": {"this_property": ["The learned potential PET-OMat, first guess at the structure, which DFT may not use (13 atoms): 8 s on 4 vCPUs (Intel Xeon).", "The learned potential PET-OMat, screening and relaxations of candidate slabs, 3 runs (at most 96 atoms): from 1.7 min (1 face) to 7.1 min (13 faces) on 16 vCPUs (AMD EPYC), summing to 11 min.", "r²SCAN+U relaxation in a fixed cell, 9 runs (spin-polarised): from 20 s (13 atoms, 4×4×4 k-mesh, 5 steps) to 6.9 min (130 atoms, 6 k-points, cell with vacuum, 7 steps) on 16 vCPUs (AMD EPYC), summing to 16 min.", "r²SCAN+U single point, 2 runs (13 atoms, spin-polarised): 17 s (4×4×4 k-mesh) and 35 s (72 k-points) on 4 vCPUs (AMD EPYC).", "r²SCAN+U single point, 10 runs (spin-polarised): from 15 s (26 atoms, 9 k-points, cell with vacuum) to 3.6 min (130 atoms, 6 k-points, cell with vacuum) on 16 vCPUs (AMD EPYC), summing to 11 min.", "r²SCAN+U single point with band energies, 3 runs (spin-polarised, cell with vacuum): from 2.2 min (39 atoms, 16 k-points, bands at 38 k-points) to 9.4 min (130 atoms, 6 k-points, bands at 17 k-points) on 16 vCPUs (AMD EPYC), summing to 15 min.", "r²SCAN+U single point with band energies (13 atoms, 49 k-points, bands at 1 k-point, spin-polarised): 14 s on 4 vCPUs (AMD EPYC).", "HSE06 single point with band energies (13 atoms, 49 k-points, bands at 4 k-points, spin-polarised): 49 s on 16 vCPUs (AMD EPYC).", "HSE06 single point, 2 runs (spin-polarised, cell with vacuum): 20 min (26 atoms, 9 k-points) and 36 min (39 atoms, 6 k-points) on 16 vCPUs (AMD EPYC).", "HSE06 single point (78 atoms, 4 k-points, spin-polarised, cell with vacuum): 2.7 h on 32 vCPUs (AMD EPYC).", "Together these used 116 vCPU-hours.", "These runs were for 3 cuts of its faces together."]}}